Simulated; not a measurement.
{"formula": "MnTiVSe4", "space_group": "Cm", "property": "piezoelectric response", "method": {"name": "r²SCAN+U (U = 1.7 eV on Mn, 1.4 eV on Ti and 1 eV on V), from the Berry phases and stresses of strained cells, the Born charges and the vibrations at Γ, at 0 K, with those charges from Berry phases, and with the electronic permittivity in PBEsol+U (U = 3.9 eV on Mn and 2.4 eV on V), in its magnetic order and averaged over that order's domains", "program": "dft", "known_error": "In our tests of r²SCAN on three crystals like wurtzite, d₃₃ was 2 to 20% from the measured one, and a soft crystal's coefficients, or those whose electrons' and atoms' parts largely cancel, can be much further off; none of those tests was on a magnet or was in r²SCAN+U."}, "notes": ["The coefficients are the independent ones of one structural domain, in Voigt's notation, with x along a and y in the plane of a and b. e is for a held strain, and d for a free crystal. Both change sign in the inverted crystal.", "The remaining notes are on the crystal's structure and ground state.", "r²SCAN can choose the wrong magnetic order, or give one to a crystal that really has none."], "caution": "The crystal's structure or ground state is in some doubt; see the notes after the results.", "structure": {"cell": {"a": 13.708, "b": 3.642, "c": 6.355, "beta": 116}, "sites": [["Mn", "2a", 0, 0, 0], ["Ti", "2a", 0.259, 0, 0.294], ["V", "2a", 0.7516, 0, 0.7144], ["Se", "2a", 0.1247, 0, 0.4533], ["Se", "2a", 0.3674, 0, 0.0229], ["Se", "2a", 0.6435, 0, 0.9753], ["Se", "2a", 0.8863, 0, 0.5362]], "relaxed_in": "r²SCAN", "starting_structure": "a calculated one from the Open Quantum Materials Database"}, "values": {"largest_longitudinal_e_C_per_m2": 0.61, "largest_longitudinal_d_pC_per_N": 7.6, "largest_shear_d_pC_per_N": 15.7, "size_of_hydrostatic_d_pC_per_N": 3.8, "largest_longitudinal_g_mV_m_per_N": 41.3, "largest_thickness_coupling_k2_percent": 2.2, "largest_shear_thickness_coupling_k2_percent": 4.1, "largest_clamped_film_e31f_C_per_m2": 0.8, "largest_harvesting_figure_GPa": 3.4, "e_C_per_m2": {"e11": -0.6, "e12": 0.06, "e13": 0.05, "e15": 0.22, "e24": -0.29, "e26": -0.26, "e31": -0.19, "e32": -0.27, "e33": 0.17, "e35": 0.36}, "d_pC_per_N": {"d11": -7.5, "d12": 1.4, "d13": 2.6, "d15": 5.9, "d24": -8.8, "d26": -13.0, "d31": -2.1, "d32": -3.2, "d33": 3.7, "d35": 10.8}, "elastic_constants_GPa": {"C11": 95.6, "C12": 28.6, "C13": 33.2, "C22": 117, "C23": 34.3, "C33": 101, "C44": 37.4, "C55": 34.4, "C66": 21.8, "C15": -2.2, "C25": 3.8, "C35": -1.8, "C46": -2.7}}, "ground_state": {"method": "r²SCAN", "program": "dft", "energy_above_hull_meV_per_atom": 0, "magnetic_order": "antiferromagnetic"}, "notes_on_the_results": {"notes": ["In r²SCAN the gap is under 0.3 eV, so the crystal was relaxed again in r²SCAN+U, with a U of 1.7 eV on Mn, 1.4 eV on Ti and 1 eV on V. These results are for that crystal, and the structure that is given is the one from which it began. The new cell is 3.6% larger, and its gap on the k-mesh is 0.62 eV.", "Perturbation theory here doesn't take r²SCAN with spin, so the electronic permittivity, on which k² and g rest in part, is PBEsol+U's. HSE06 gave no electronic permittivity. The response to a field didn't converge with the k-points of our usual mesh, and no finer one was run. So PBEsol stood in for HSE06, with a U of 3.9 eV on Mn and 2.4 eV on V. In our tests PBEsol+U's value was 8 to 34% above HSE06's in seven magnets, and 81% in one with a narrow gap, so it doesn't compare well with another crystal's in HSE06.", "The longitudinal e is largest in size along (x, y, z) = (−1.00, 0.00, 0.07), at +0.61 C/m². Of that, −0.02 comes from the electrons with the atoms held, and +0.63 from the atoms' shifts, to which the vibration at 158 cm⁻¹ (48% Se and 47% Mn, by kinetic energy) gives +0.45.", "A plate's most nearly longitudinal thickness vibration has a coupling k² of up to 2.2%, with the plate's normal along (x, y, z) = (−1.00, 0.00, 0.06). Along it, the static permittivity with the cell held is 20.3, and the stiffness against stretching is 96 GPa. A shear thickness vibration's k² is up to 4.1%, with the normal along (x, y, z) = (0.89, 0.00, 0.46). Its motion is along (x, y, z) = (−0.47, 0.00, 0.88), with an e of 0.52 C/m² in size and a stiffness at zero field of 33.3 GPa. The static permittivity along that normal is 21.1.", "In a film that its substrate holds in the plane, the transverse coefficient e₃₁,f, which is the charge on its faces for a stretch in the plane, is up to 0.80 C/m² in size, with the film's normal along (x, y, z) = (0.53, 0.00, 0.85). With that normal, e₃₁,f is −0.80 C/m² for a stretch along (x, y, z) = (0.85, 0.00, −0.53), against −0.33 for one across that. Of the −0.80, −0.12 comes from the electrons with the atoms held, and −0.68 from the atoms' shifts, to which the vibration at 158 cm⁻¹ (48% Se and 47% Mn, by kinetic energy) gives −0.47. The harvesting figure e₃₁,f²/ε is up to 3.4 GPa, with the normal along (x, y, z) = (0.53, 0.00, 0.85), where the film's relative permittivity is 21.3.", "In size, the largest longitudinal d is 7.6 pC/N, along (x, y, z) = (−1.00, 0.00, 0.08). The largest voltage coefficient g of a plate with electrodes on its faces, which is d over the free crystal's permittivity, both along its normal, is 41.3 mV m/N, along (x, y, z) = (−1.00, 0.00, 0.10). The largest shear coefficient of any cut is 15.7 pC/N in size, with the field along b, and the shear in a plane that contains the field. The hydrostatic coefficient, which is the polarisation that an equal pressure on all sides gives, is 3.8 pC/N in size.", "For comparison, the crystal was relaxed again and calculated wholly in PBEsol, with a U of 3.9 eV on Mn and 2.4 eV on V. Against the new cell's, its volume there is 4.5% smaller. Its gap on the k-mesh is then 0.27 eV. That gives a largest longitudinal e of 0.74 C/m² and d of 8.3 pC/N. That relaxation, and any run in PBEsol with phonons or Berry phases, count in this record's times, but not in its values.", "The remaining notes are on the crystal's structure and ground state.", "In its magnetic order, a distortion shifts atoms by up to 0.01 Å, which is averaged out in the structure that is given.", "Calculated moments can open a gap as narrow as this crystal's in one that is really a metal, as r²SCAN's do in TaSe₂, though a real gap may also be wider."]}, "run_times": {"this_property": ["r²SCAN+U single point, 3 runs (14 atoms, spin-polarised): from 16 s (48 k-points) to 37 s (144 k-points) on 16 vCPUs, summing to 84 s.", "r²SCAN+U relaxation (14 atoms, 64 k-points, spin-polarised, 7 steps): 31 s on 16 vCPUs (AMD EPYC).", "r²SCAN+U single point with band energies, 3 runs (14 atoms, 150 k-points, spin-polarised): from 32 s (bands at 15 k-points) to 99 s (bands at 259 k-points) on 16 vCPUs (AMD EPYC), summing to 3.1 min.", "r²SCAN+U finite-difference Γ-point phonons with their ground state (14 atoms, 150 k-points, spin-polarised): 22 min on 16 vCPUs (AMD EPYC).", "r²SCAN+U single point with Berry-phase polarisation, 56 runs (14 atoms, spin-polarised): from 43 s (180 k-points) to 2.0 min (294 k-points) on 16 vCPUs, summing to 70 min.", "HSE06 single point (14 atoms, 36 k-points, spin-polarised): 64 s on 16 vCPUs (AMD EPYC).", "HSE06 DFPT permittivity and Born charges with their ground state (14 atoms, 36 k-points, spin-polarised): 64 min on 32 vCPUs (AMD EPYC).", "PBEsol+U single point, 12 runs (14 atoms, spin-polarised): from 10 s (3×3×3 k-mesh, light settings) to 41 s (36 k-points) on 4 vCPUs, summing to 4.3 min.", "PBEsol+U single point, 3 runs (14 atoms, spin-polarised): from 30 s to 40 s (both of those: 150 k-points) on 16 vCPUs (AMD EPYC), summing to 1.7 min.", "PBEsol+U search for the lowest filling of the orbitals, 3 runs (14 atoms, 8 k-points, spin-polarised, light settings): 5 to 13 s each on 4 vCPUs (AMD EPYC), summing to 28 s.", "PBEsol+U single point with band energies, 4 runs (14 atoms, 150 k-points, spin-polarised): from 61 s (bands at 60 k-points) to 1.7 min (bands at 259 k-points) on 16 vCPUs (AMD EPYC), summing to 5.2 min.", "PBEsol+U DFPT permittivity and Born charges with their ground state (14 atoms, 150 k-points, 270-point k-mesh for the density and further k-points of its own for the field's response, spin-polarised): 14 min on 32 vCPUs (Intel Xeon).", "PBEsol+U relaxation (14 atoms, 64 k-points, spin-polarised, 6 steps): 28 s on 16 vCPUs (AMD EPYC).", "PBEsol+U DFPT Γ-point phonons, permittivity and Born charges with their ground state (14 atoms, 150 k-points, 270-point k-mesh for the density and further k-points of its own for the field's response, spin-polarised): 9.1 min on 32 vCPUs (AMD EPYC).", "PBEsol+U single point with Berry-phase polarisation, 13 runs (14 atoms, 7×7×7 k-mesh, spin-polarised): 66 s to 2.9 min each on 16 vCPUs, summing to 22 min.", "Together these used 81 vCPU-hours."]}}